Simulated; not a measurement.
{"formula": "C15H12Br2N2", "space_group": "P-1", "property": "relaxed structure and formation energy", "method": {"name": "r²SCAN+rVV10", "program": "dft", "known_error": "On molecular and organic crystals with hydrogen in our tests, none with a Hubbard U, it put 14 formation energies 0.1 eV per atom below their measured enthalpies, and made volumes 5% too small, on average. Its competing phases and elements may have used any of our builds. Put on one zero, their energies agreed within 0.13 meV per atom in nine of ten, but about one magnetic run in fifty ended in another state."}, "notes": ["A learned potential took the relaxation's first steps, and DFT finished it. No distortion of lower symmetry was looked for, except any that an order of spins or orbitals brings, so the crystal may be unstable against one.", "The hull is built from a list of measured and predicted phases of these elements, in the same method. Most of those were relaxed by a learned potential and then loosely by DFT, which in a few left the potential's cell as it was.", "The formation energy leaves out zero-point energy, which matters with so much hydrogen.", "The cohesive energy is relative to free atoms, and not to free molecules.", "An organic compound can lie far above the hull and still keep, since its bonds change only over high barriers.", "The groups are judged by their atoms' distances, and leave out bonds to metals.", "A label such as C1 counts that element's sites, in the structure's order.", "The formation energy is relative to graphite, H₂ molecules, N₂ molecules and solid Br₂.", "Our list of phases has no other structure of this formula, so none was compared.", "In a crystal of molecules, the gap in r²SCAN+rVV10 was typically 35 to 45% narrower than by G₀W₀ in our tests."], "structure": {"cell": {"a": 6.27, "b": 10.218, "c": 10.762, "alpha": 83.15, "beta": 77, "gamma": 81.69}, "sites": [["C", "2i", 0.0161, 0.2392, 0.365], ["C", "2i", 0.0714, 0.466, 0.3233], ["C", "2i", 0.1668, 0.2332, 0.4576], ["C", "2i", 0.185, 0.1226, 0.5454], ["C", "2i", 0.2329, 0.2257, 0.0811], ["C", "2i", 0.2435, 0.3162, 0.1664], ["C", "2i", 0.2995, 0.334, 0.4514], ["C", "2i", 0.3386, 0.1101, 0.6216], ["C", "2i", 0.3763, 0.6674, 0.9376], ["C", "2i", 0.3908, 0.7588, 0.0197], ["C", "2i", 0.415, 0.1871, 0.9878], ["C", "2i", 0.4405, 0.3699, 0.1576], ["C", "2i", 0.4529, 0.3195, 0.5297], ["C", "2i", 0.4596, 0.4599, 0.2555], ["C", "2i", 0.4752, 0.2075, 0.6144], ["H", "2i", 0.045, 0.146, 0.3203], ["H", "2i", 0.0681, 0.5213, 0.5958], ["H", "2i", 0.0667, 0.5535, 0.2548], ["H", "2i", 0.0831, 0.0441, 0.5515], ["H", "2i", 0.0804, 0.1837, 0.0896], ["H", "2i", 0.1571, 0.749, 0.5852], ["H", "2i", 0.222, 0.6286, 0.943], ["H", "2i", 0.3829, 0.5685, 0.7151], ["H", "2i", 0.4065, 0.1151, 0.9235], ["H", "2i", 0.4041, 0.803, 0.326], ["H", "2i", 0.4439, 0.6028, 0.4742], ["H", "2i", 0.4573, 0.5633, 0.2143], ["N", "2i", 0.0535, 0.3484, 0.2635], ["N", "2i", 0.2773, 0.4526, 0.3684], ["Br", "2i", 0.1349, 0.8194, 0.1417], ["Br", "2i", 0.3663, 0.9548, 0.736]], "relaxed_in": "r²SCAN+rVV10", "before_relaxation": {"source": "a measured one from the Crystallography Open Database", "space_group": "P-1", "cell": {"a": 6.364, "b": 10.42, "c": 10.815, "alpha": 82.97, "beta": 76.88, "gamma": 81.74}, "sites": [["C", "2i", 0.02, 0.2414, 0.3646], ["C", "2i", 0.0792, 0.4638, 0.3213], ["C", "2i", 0.1716, 0.234, 0.4561], ["C", "2i", 0.1891, 0.1245, 0.5433], ["C", "2i", 0.2394, 0.2272, 0.0812], ["C", "2i", 0.2501, 0.3149, 0.1664], ["C", "2i", 0.3008, 0.3329, 0.4516], ["C", "2i", 0.3379, 0.1124, 0.6207], ["C", "2i", 0.3734, 0.6709, 0.9359], ["C", "2i", 0.3885, 0.7594, 0.0179], ["C", "2i", 0.4199, 0.1888, 0.9889], ["C", "2i", 0.4456, 0.3667, 0.1587], ["C", "2i", 0.4496, 0.3188, 0.5313], ["C", "2i", 0.4637, 0.4552, 0.2558], ["C", "2i", 0.4701, 0.208, 0.6152], ["H", "2i", 0.0417, 0.1579, 0.3259], ["H", "2i", 0.0464, 0.5218, 0.6067], ["H", "2i", 0.0756, 0.5409, 0.2582], ["H", "2i", 0.0984, 0.058, 0.5494], ["H", "2i", 0.1065, 0.1933, 0.0864], ["H", "2i", 0.1325, 0.7451, 0.5876], ["H", "2i", 0.2408, 0.6357, 0.9437], ["H", "2i", 0.3973, 0.5713, 0.7164], ["H", "2i", 0.4125, 0.1283, 0.9316], ["H", "2i", 0.4268, 0.8018, 0.3321], ["H", "2i", 0.4623, 0.614, 0.4721], ["H", "2i", 0.4651, 0.5458, 0.2155], ["N", "2i", 0.0595, 0.3488, 0.2624], ["N", "2i", 0.2816, 0.4506, 0.3683], ["Br", "2i", 0.1365, 0.8173, 0.1399], ["Br", "2i", 0.3628, 0.9592, 0.7349]]}}, "values": {"formation_energy_eV_per_atom": 0.025, "energy_above_hull_meV_per_atom": 298, "cohesive_energy_eV_per_atom": 5.01, "band_gap_eV": 3.09, "gap_is_direct": false, "least_direct_gap_eV": 3.18, "density_g_per_cm3": 1.91, "volume_Å3_per_atom": 10.68, "magnetic_order": "none", "covalent_groups_of_non_metals_per_formula_unit": {"C15H12Br2N2": 1}, "dimensions_of_bonding": 0, "is_polar": false, "nearest_neighbours_Å": {"C–H": 1.08, "C–C": 1.38, "C–N": 1.42, "C–Br": 1.9}, "neighbours": {"C1 and C14": "2 H at 1.09 to 1.10 Å (107° apart), 1 N at 1.47 Å and 1 C at 1.51 Å (N–C–C 111 to 112°)", "C2": "2 H at 1.09 Å (109° apart) and 2 N at 1.46 Å (N–C–N 111°)", "C3 and C12": "3 C at 1.39 to 1.51 Å", "C4, C5, C9, C11, C13 and C15": "1 H at 1.08 to 1.09 Å and 2 C at 1.38 to 1.40 Å (C–C–C 118 to 121°)", "C6 and C7": "2 C at 1.40 Å and 1 N at 1.42 to 1.43 Å", "C8 and C10": "2 C at 1.38 to 1.39 Å (121 to 122° apart) and 1 Br at 1.90 to 1.91 Å", "H1, H2, H3, H4, H5, H6, H7, H8, H9, H10, H11 and H12": "1 C at 1.08 to 1.10 Å", "N1 and N2": "3 C at 1.42 to 1.47 Å", "Br1 and Br2": "1 C at 1.90 to 1.91 Å"}, "lowest_mixture_of_other_formulas": [{"formula": "C", "share_of_atoms": 0.452}, {"formula": "NH4Br", "space_group": "P-43m", "share_of_atoms": 0.387, "formation_energy_eV_per_atom": -0.6, "structure_is_from": "the Materials Project"}, {"formula": "CH4", "space_group": "I-43m", "share_of_atoms": 0.161, "formation_energy_eV_per_atom": -0.258, "structure_is_from": "the Materials Project"}], "energy_above_that_mixture_meV_per_atom": 298}, "measured": ["Measured at 150 K: a = 6.364 Å, b = 10.420 Å, c = 10.815 Å, α = 82.97°, β = 76.88° and γ = 81.74° (Faroughi et al., Acta Crystallographica E, 2006; COD 2210283). The relaxed volume is 3.8% smaller. In the measured cell, the relaxed fractional coordinates put every atom but H within 0.06 Å of its measured place, and every H within 0.20 Å. A measured place of H is often rough, above all where it was found with X-rays, which hardly see H and put it too near the atom that it is bonded to."], "notes_on_the_results": {"notes": ["The strongest bonds, judged by their lengths, form separate C₁₅H₁₂N₂Br₂ groups, and the shortest contact between those is H–H at 2.04 Å. Between atoms other than H it is C–Br at 3.44 Å.", "No moments survive from a start with parallel spins.", "The band gap is indirect, from the zone-boundary point k = (0.5, 0.5, 0) to a point near k = (0.15, −0.06, 0.08). The least direct gap lies at a point near k = (−0.3, 0.18, 0.01). Here k is in the reciprocal axes of the conventional cell."]}, "run_times": {"relaxation_and_ground_state": ["The learned potential PET-MAD, first guess at the structure, which DFT may not use (62 atoms): 42 s on 4 vCPUs (Intel Xeon).", "r²SCAN+rVV10 single point (62 atoms, 18 k-points, spin-polarised): 17 s on 16 vCPUs (AMD EPYC).", "r²SCAN+rVV10 relaxation, 2 runs (62 atoms): 27 s (72 k-points, 2 steps) and 55 s (18 k-points, 13 steps) on 16 vCPUs (AMD EPYC).", "r²SCAN+rVV10 single point with band energies, 3 runs (62 atoms, 18 k-points): from 23 s (bands at 66 k-points) to 30 s (bands at 80 k-points) on 16 vCPUs (AMD EPYC), summing to 79 s.", "Together these used 50 vCPU-minutes."]}}